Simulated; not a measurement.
{"formula": "Tb2O2Te", "space_group": "I4/mmm", "property": "Seebeck coefficient against doping and temperature", "of": {"carriers": "electrons"}, "method": {"name": "Boltzmann equation at a constant relaxation time, on HSE06's bands without spin–orbit coupling, as our own script fitted them to its levels and r²SCAN's", "program": "Our DFT code and BoltzTraP2 26.3.1", "known_error": "In our only tests with gaps over 1 eV in r²SCAN, on three oxides and TiCoSb, whose gaps reach 2.2 eV, it fell short of all 14 measured coefficients, typically by a third. Those tests were with spin–orbit coupling."}, "notes": ["BoltzTraP2 interpolated the bands from 383 k-points that symmetry leaves distinct, and misses further points near the edges by about 1 meV.", "Each mass is that of one parabolic band with as many electrons and the same conductivity or Seebeck coefficient.", "While one sign of carrier conducts, the coefficient depends on how the relaxation time changes with energy, and not on its length. The second set of values has scattering in proportion to the density of states, which in doped crystals missed measurements by more, nearly always falling short, and sometimes had the wrong sign.", "The highest power factor is sought among the dopings of 10¹⁷ to 10²¹ per cm³ that give the coefficient the carriers' own sign, and leave the Fermi level within 0.5 eV of the gap.", "Doping only moves the Fermi level in the static crystal's bands, which is crude at 10²¹ per cm³. Phonon drag and polarons are left out, and whether the crystal can be so doped or so heated isn't calculated.", "The remaining notes are on the crystal's structure and ground state.", "Tb is calculated as trivalent, with its 4f electrons held in the core, so their moment and levels are left out. Its PAW file is pslibrary's, regenerated with an added f projector that was set by agreement with VASP.", "Tb's filled 4f level can really lie above the anions' bands, and narrow the gap greatly.", "The gap in r²SCAN is typically 20 to 30% too narrow, by our tests.", "The ground state's values with spin–orbit coupling are our DFT code's without it, plus the changes that VASP finds in r²SCAN, since our DFT code can't add it with our PAW files that hold 4f electrons in the core."], "caution": "Some of these results are doubtful; see the notes after them.", "values": {"net_doping_per_cm3": [1e+18, 1e+19, 1e+20, 1e+21], "seebeck_coefficient_microvolt_per_K": {"300 K": [-628, -430, -232, -52], "600 K": [-685, -487, -288, -93], "900 K": [-717, -519, -320, -121]}, "seebeck_coefficient_with_scattering_by_density_of_states_microvolt_per_K": {"300 K": [-632, -434, -237, -57], "600 K": [-693, -495, -296, -100], "900 K": [-726, -528, -329, -129]}, "seebeck_coefficient_by_axis_microvolt_per_K": {"a": {"300 K": [-628, -430, -231, -52], "600 K": [-685, -487, -288, -93], "900 K": [-717, -519, -320, -121]}, "c": {"300 K": [-646, -448, -251, -55], "600 K": [-699, -500, -300, -90], "900 K": [-721, -524, -324, -115]}}, "conductivity_over_relaxation_time_1e18_per_ohm_m_s": {"300 K": [0.018, 0.18, 1.8, 20], "600 K": [0.019, 0.19, 1.9, 21], "900 K": [0.02, 0.2, 2.0, 21]}, "conductivity_over_relaxation_time_by_axis_1e18_per_ohm_m_s": {"a": {"300 K": [0.027, 0.27, 2.7, 30], "600 K": [0.028, 0.28, 2.8, 31], "900 K": [0.029, 0.29, 3.0, 31]}, "c": {"300 K": [9.6e-05, 0.00097, 0.01, 0.14], "600 K": [0.00012, 0.0012, 0.012, 0.14], "900 K": [0.00013, 0.0013, 0.013, 0.14]}}, "undoped_seebeck_coefficient_microvolt_per_K": {"900 K": 595}, "undoped_seebeck_coefficient_with_scattering_by_density_of_states_microvolt_per_K": {"900 K": 466}, "undoped_seebeck_coefficient_by_axis_microvolt_per_K": {"a": {"900 K": 588}, "c": {"900 K": 1073}}, "undoped_conductivity_over_relaxation_time_1e18_per_ohm_m_s": {"900 K": 0.00043}, "undoped_conductivity_over_relaxation_time_by_axis_1e18_per_ohm_m_s": {"a": {"900 K": 0.00063}, "c": {"900 K": 2.1e-05}}, "undoped_carriers_of_each_sign_per_cm3": {"900 K": 5400000000000000.0}, "fermi_level_above_the_conduction_band_bottom_eV": {"300 K": [-0.14, -0.07, -0.01, 0.15], "600 K": [-0.3, -0.19, -0.06, 0.15], "900 K": [-0.49, -0.31, -0.12, 0.14]}, "conductivity_mass_in_electron_masses": {"300 K": [1.6, 1.6, 1.6, 1.4], "600 K": [1.5, 1.5, 1.5, 1.4], "900 K": [1.4, 1.4, 1.4, 1.3]}, "seebeck_mass_in_electron_masses": {"300 K": [2.8, 2.8, 2.7, 1.7], "600 K": [2.2, 2.2, 2.1, 1.6], "900 K": [1.9, 1.9, 1.9, 1.5]}, "highest_power_factor_over_relaxation_time_1e10_W_per_m_K2_s": {"300 K": 11, "600 K": 22, "900 K": 33}, "doping_at_that_power_factor_per_cm3": {"300 K": 2e+20, "600 K": 4e+20, "900 K": 6e+20}, "seebeck_coefficient_at_that_power_factor_microvolt_per_K": {"300 K": -166, "600 K": -165, "900 K": -167}, "gap_of_these_bands_eV": 1.78}, "structure": {"cell": {"a": 3.932, "c": 12.508}, "sites": [["Tb", "4e", 0, 0, 0.3377], ["O", "4d", 0, 0.5, 0.25], ["Te", "2a", 0, 0, 0]], "relaxed_in": "r²SCAN", "starting_structure": "a measured one from the Crystallography Open Database"}, "ground_state": {"method": "r²SCAN", "program": "our DFT code", "energy_above_hull_meV_per_atom": 0, "magnetic_order_without_4f_moments": "none"}, "notes_on_the_results": {"notes": ["The bands are r²SCAN's, corrected by a fit to HSE06's own levels at 60 k-points. Near the edges the fit misses a point that is left out of it by about 1 meV, on average.", "The bands have a gap of 1.78 eV, against a gap of 1.55 eV in r²SCAN. The 4f electrons of Tb are held in the core. That leaves out their moments, which would scatter the carriers, and their levels, which may lie in the gap and trap them.", "Within 0.3 eV of their bottom, the conduction bands have minima at the zone-boundary point k = (0.5, 0.5, 0) (one valley). Here k is in the reciprocal axes of the conventional cell. Valleys with a barrier of under 15 meV between them count as one.", "These bands leave out spin–orbit coupling, which our DFT code can't give with the PAW files that we made to hold 4f in the core. It would change the coefficient wherever it splits or moves a band's edge. In VASP's r²SCAN, the bands have a gap of 1.50 eV with it, and a gap of 1.53 eV without.", "The undoped values hang on the gap, and the coefficient above all on the assumption that electrons and holes have the same relaxation time. At 900 K they hold only for a perfect crystal, since a real one's defects can outnumber so few carriers. At 900 K the coefficient can be tens of μV/K off, since the sums count no state over 18 kT from the Fermi level. At 300 and 600 K the gap is too wide for the sums to give them.", "The values without an axis are for grains of all orientations side by side. It can conduct under 5% as well along c as it does at best, so the coefficient there is of little use."]}, "run_times": {"this_property": ["Our DFT code, r²SCAN single point with band energies, 6 runs (5 atoms, 100 k-points): from 5 s (bands at 12 k-points) to 13 s (bands at 227 k-points) on 4 vCPUs (AMD EPYC), summing to 46 s.", "Gaussian-process model of a hybrid's correction to the bands, 3 runs: 1 to 2 s each on 4 vCPUs, summing to 4 s.", "Our DFT code, HSE06 single point with band energies, 2 runs (5 atoms, 75 k-points, light settings): 1.8 min (bands at 20 k-points) and 2.2 min (bands at 28 k-points) on 16 vCPUs (AMD EPYC).", "BoltzTraP2, band interpolation and Boltzmann transport (5 atoms, 3 bands, 383 irreducible k-points): 5 s on 4 vCPUs (AMD EPYC).", "BoltzTraP2, band interpolation and search for valleys (5 atoms, 3 bands, 383 irreducible k-points): 3 s on 4 vCPUs (AMD EPYC).", "Together these used 69 vCPU-minutes."]}}